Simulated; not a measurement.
{"material": "amorphous SiO₂/largely crystalline HfO₂ with an oxide layer of 75% In and 25% Lu", "family": "dipole layers between amorphous silica and largely crystalline hafnia", "design": {"dopant": "In", "codopant": "Lu", "share": 25}, "added_cations_1e14_per_cm2": {"In": 5.44, "Lu": 1.81}, "method": "Learned potentials made this structure. NEP89 quenched the two films, and PET-MAD relaxed them, and then, with every mass set to 25 u, melted the middle of the stack at 5000 K, held it at 3200 K for 4.5 ps, cooled it to 1400 K in 9 ps and then to 100 K, and relaxed it. r²SCAN at 500 eV (PAW, Γ point, dipole correction) then relaxed it for up to 12 steps, towards 0.12 eV/Å. Atoms tagged 0 stayed where the potentials put them, and those tagged 2 moved as one body. The undoped stacks' and crystalline oxides' values were calculated beforehand in the DFT code, with the same PAW files. A threshold shift is the vacuum step of a blank, which is the same stack with a layer of HfO₂, less this stack's.", "check_against_measurements": "This method missed its check: for six elements, differences between mean shifts were 0.32 V off, where 0.25 was allowed and predicting no change gives 0.44. That supports a large change's direction, and not its size. The other quantities are unchecked. No measured shift was compared for In. No measured shift was compared for Lu.", "limits": "There is no silicon channel, gate metal or fixed charge, and the layer was put at the interface by hand. The potentials have no explicit long-range electrostatics. PET-MAD's energies favour large dipoles more than r²SCAN's do, so it probably exaggerates differences between layers. The slab's free faces can set its gap. The melt's height is fixed by an assumed volume for each oxide, which the added thickness mostly repeats.", "note": "This is one small glass. Its step scatters from glass to glass by 0.6 to 1.2 V, depending on the layer, so only the mean of many is a prediction. A state's shares are as the DFT code divides it among the atoms, and another division would give other shares.", "zero_of_the_shifts": "The blank only adds HfO₂ to HfO₂, which should shift nothing, yet its vacuum step lies 0.26 ± 0.05 V from that of the stack with no layer, for an unknown cause. So the zero of these shifts is unsure by about that much, and those from the blank were mostly more negative than the measured ones. This layer's mean shift is negative from the blank and positive from the stack with no layer, so the calculation doesn't show which way it moves a threshold.", "threshold_shift_of_all_cells_V": {"mean": -0.205, "standard_error": 0.072, "cells": 127, "mean_from_the_stack_with_no_layer": 0.057}, "r2SCAN": {"vacuum_step_hafnia_less_silica_eV": -0.01, "slab_gap_eV": 3.107, "highest_filled_state_shares": {"O": 0.95, "Si": 0.0, "Hf": 0.04, "Lu": 0.0, "In": 0.0}, "lowest_empty_state_shares": {"O": 0.57, "Si": 0.07, "Hf": 0.03, "Lu": 0.01, "In": 0.33}, "threshold_shift_V": -1.609, "largest_force_left_eV_per_angstrom": 0.108, "dopants": {"In": {"effective_coordination_number": 4.91, "oxygen_bond_angstrom": 2.139, "share_of_its_oxygens_on_Si": 0.52, "share_of_its_oxygens_on_Hf": 0.43}, "Lu": {"effective_coordination_number": 5.47, "oxygen_bond_angstrom": 2.206, "share_of_its_oxygens_on_Si": 0.67, "share_of_its_oxygens_on_Hf": 0.33}}, "Si_O_Si_bridges": 39, "oxygens_on_one_Si": 17, "O_O_bonds": 0}, "structure_from_the_learned_potentials": {"cell_angstrom": [10.5, 10.5, 29.0], "elements": "O O O O O O Si Si O Si Si O Si Si O O O Si O O O O O Si O Si O O O O O O Si O O Si Si Si O Si O O O O Si O O O Si O O Si Si Si O Si O O O Si O Si O O O Si O O O Si O O O Hf O Hf O O Hf O O O O O Hf Hf O O O O O O Hf O Hf O O O O Hf O O O O O O Hf Hf Hf Hf O O Hf O O O Hf Hf O O O Hf O O O Hf Hf Hf O Hf O O O Hf Hf O O Hf O O O O O Hf O O Lu O In O O O O In In In O In In O O O O Lu", "tags": "01001011010111000000111110000110010111011001010100001110001000111111111121122112221212221211211211112221111212112222212221212222212112111211211111111111111111111111", "positions_angstrom": [[6.141, 8.973, 7.38], [9.755, 5.289, 11.476], [9.391, 1.949, 9.14], [10.166, 5.298, 6.334], [4.746, 3.555, 13.572], [6.963, 2.756, 8.492], [8.349, 3.19, 9.205], [7.292, 8.865, 15.133], [1.742, 6.793, 5.562], [4.447, 8.794, 10.564], [8.683, 5.002, 6.94], [8.578, 0.564, 11.155], [1.543, 8.121, 11.485], [3.745, 2.344, 13.103], [5.403, 3.307, 6.534], [3.148, 7.397, 7.738], [1.824, 9.548, 8.063], [3.17, 6.574, 6.334], [3.683, 3.306, 8.512], [4.172, 9.455, 9.129], [5.391, 9.881, 11.188], [7.317, 1.801, 12.955], [7.366, 5.381, 12.894], [3.326, 3.679, 10.272], [5.062, 7.3, 10.275], [0.199, 6.823, 6.084], [8.494, 9.266, 6.656], [4.538, 7.1, 5.605], [6.724, 8.22, 5.084], [1.138, 4.563, 13.311], [3.742, 10.485, 16.018], [7.877, 6.436, 6.718], [0.592, 8.653, 8.65], [1.814, 4.344, 10.614], [10.077, 9.801, 9.133], [9.027, 0.402, 9.573], [1.135, 7.357, 16.136], [6.451, 6.662, 13.535], [7.638, 0.006, 8.894], [8.135, 5.089, 11.491], [6.64, 7.888, 12.571], [3.407, 5.007, 6.585], [8.854, 4.558, 8.513], [0.964, 7.858, 9.976], [5.357, 8.448, 6.023], [1.562, 6.597, 12.026], [4.016, 9.436, 6.365], [3.461, 2.498, 11.444], [8.147, 7.855, 5.874], [7.968, 3.675, 6.254], [6.979, 1.038, 6.546], [7.304, 10.127, 7.367], [4.963, 0.44, 15.036], [5.495, 5.805, 9.962], [8.411, 9.436, 14.097], [4.506, 4.257, 7.501], [0.11, 7.644, 7.486], [5.345, 5.358, 8.414], [2.475, 2.556, 14.145], [3.329, 9.028, 7.813], [9.567, 7.525, 5.106], [6.842, 2.643, 6.882], [8.133, 3.377, 10.913], [10.051, 2.297, 12.464], [5.385, 10.437, 18.365], [8.588, 2.008, 12.017], [4.49, 4.751, 10.702], [0.276, 1.023, 15.112], [7.1, 5.628, 10.364], [0.925, 5.138, 11.801], [7.394, 9.307, 16.605], [5.932, 1.565, 15.6], [10.474, 3.488, 23.914], [5.237, 1.338, 19.791], [0.046, 7.685, 20.116], [10.472, 10.178, 22.388], [5.223, 9.06, 22.101], [7.099, 5.135, 20.174], [5.116, 6.661, 19.785], [5.222, 6.338, 21.902], [5.223, 3.808, 22.092], [6.971, 3.489, 23.911], [3.427, 2.467, 19.927], [8.722, 9.063, 22.096], [7.066, 9.199, 18.561], [6.973, 4.927, 22.382], [10.475, 6.294, 23.854], [10.47, 1.045, 23.865], [7.049, 10.443, 20.271], [1.722, 9.058, 22.097], [10.395, 5.127, 20.166], [3.477, 5.196, 20.226], [1.722, 7.586, 23.485], [3.48, 10.455, 20.239], [3.532, 3.894, 18.398], [8.724, 3.813, 22.1], [3.328, 7.687, 19.668], [8.785, 7.911, 18.321], [8.845, 5.24, 18.082], [8.946, 5.205, 16.006], [5.23, 1.087, 21.904], [8.723, 6.341, 21.899], [3.47, 8.734, 23.916], [0.087, 10.383, 20.267], [1.203, 7.526, 17.806], [10.21, 6.698, 15.656], [6.964, 3.854, 18.544], [1.723, 2.339, 23.49], [8.729, 6.519, 19.78], [5.222, 7.587, 23.488], [1.742, 4.966, 18.366], [6.983, 2.444, 20.06], [10.475, 4.925, 22.382], [3.473, 6.292, 23.858], [1.727, 6.336, 21.9], [10.471, 8.736, 23.912], [3.473, 10.172, 22.387], [10.427, 9.078, 18.672], [6.972, 6.295, 23.856], [6.973, 8.736, 23.914], [8.724, 1.093, 21.904], [1.821, 1.21, 19.764], [1.725, 3.806, 22.096], [6.888, 7.675, 19.958], [3.474, 3.486, 23.913], [3.474, 4.924, 22.383], [8.722, 7.591, 23.484], [5.224, 2.341, 23.486], [3.475, 1.044, 23.857], [8.743, 1.351, 19.795], [1.719, 1.086, 21.907], [8.682, 2.744, 18.24], [5.064, 6.131, 14.167], [6.973, 10.179, 22.389], [0.036, 3.795, 18.416], [0.106, 2.383, 19.877], [8.654, 3.817, 14.555], [8.723, 2.34, 23.491], [5.279, 2.735, 18.242], [1.856, 2.399, 17.862], [6.977, 1.046, 23.865], [10.499, 3.964, 16.338], [5.243, 7.805, 17.861], [1.69, 6.444, 19.736], [6.878, 4.632, 16.354], [8.855, 10.418, 18.412], [5.212, 6.114, 16.386], [4.42, 0.895, 13.513], [6.626, 3.199, 14.604], [0.61, 9.098, 12.336], [3.824, 4.445, 16.4], [1.74, 10.243, 18.179], [5.879, 9.597, 14.554], [0.149, 2.96, 14.349], [3.001, 4.809, 14.534], [1.911, 0.888, 16.324], [5.236, 5.245, 18.39], [3.676, 9.263, 18.295], [10.47, 9.694, 14.149], [7.182, 7.18, 15.018], [2.441, 6.631, 15.519], [3.07, 8.632, 11.411], [1.007, 8.956, 15.744], [6.799, 10.046, 12.535]]}, "structure_after_r2SCAN": {"cell_angstrom": [10.5, 10.5, 29.0], "elements": "O O O O O O Si Si O Si Si O Si Si O O O Si O O O O O Si O Si O O O O O O Si O O Si Si Si O Si O O O O Si O O O Si O O Si Si Si O Si O O O Si O Si O O O Si O O O Si O O O Hf O Hf O O Hf O O O O O Hf Hf O O O O O O Hf O Hf O O O O Hf O O O O O O Hf Hf Hf Hf O O Hf O O O Hf Hf O O O Hf O O O Hf Hf Hf O Hf O O O Hf Hf O O Hf O O O O O Hf O O Lu O In O O O O In In In O In In O O O O Lu", "tags": "01001011010111000000111110000110010111011001010100001110001000111111111121122112221212221211211211112221111212112222212221212222212112111211211111111111111111111111", "positions_angstrom": [[6.141, 8.973, 7.38], [9.951, 5.192, 11.381], [9.391, 1.949, 9.14], [10.166, 5.298, 6.334], [5.148, 3.43, 13.416], [6.963, 2.756, 8.492], [8.356, 3.184, 9.204], [7.705, 8.778, 14.995], [1.742, 6.793, 5.562], [4.576, 8.749, 10.515], [8.683, 5.002, 6.94], [8.694, 0.514, 11.123], [1.695, 8.038, 11.419], [4.128, 2.228, 12.99], [5.403, 3.307, 6.534], [3.148, 7.397, 7.738], [1.824, 9.548, 8.063], [3.17, 6.574, 6.334], [3.683, 3.306, 8.512], [4.172, 9.455, 9.129], [5.576, 9.806, 11.097], [7.61, 1.713, 12.957], [7.683, 5.304, 12.876], [3.465, 3.606, 10.246], [5.21, 7.275, 10.196], [0.199, 6.823, 6.084], [8.494, 9.266, 6.656], [4.538, 7.1, 5.605], [6.724, 8.22, 5.084], [1.462, 4.44, 13.203], [4.174, 10.312, 15.91], [7.877, 6.436, 6.718], [0.592, 8.653, 8.65], [1.96, 4.234, 10.542], [10.077, 9.801, 9.133], [9.042, 0.404, 9.541], [1.612, 7.184, 15.979], [6.754, 6.6, 13.427], [7.638, 0.006, 8.894], [8.333, 5.021, 11.433], [6.904, 7.794, 12.418], [3.407, 5.007, 6.585], [8.854, 4.558, 8.513], [1.049, 7.834, 9.927], [5.357, 8.448, 6.023], [1.715, 6.511, 11.92], [4.016, 9.436, 6.365], [3.714, 2.4, 11.365], [8.147, 7.855, 5.874], [7.968, 3.675, 6.254], [6.979, 1.038, 6.546], [7.304, 10.127, 7.367], [5.36, 0.349, 14.95], [5.6, 5.758, 9.964], [8.738, 9.318, 13.865], [4.506, 4.257, 7.501], [0.11, 7.644, 7.486], [5.345, 5.358, 8.414], [2.888, 2.447, 14.054], [3.329, 9.028, 7.813], [9.567, 7.525, 5.106], [6.842, 2.643, 6.882], [8.254, 3.326, 10.908], [10.348, 2.187, 12.265], [6.069, 10.233, 18.165], [8.842, 1.94, 11.988], [4.6, 4.71, 10.702], [0.718, 0.84, 14.955], [7.205, 5.54, 10.364], [1.12, 5.036, 11.738], [8.067, 9.181, 16.43], [6.287, 1.494, 15.513], [11.184, 3.218, 23.727], [5.921, 1.106, 19.609], [0.716, 7.435, 19.95], [11.182, 9.908, 22.201], [5.933, 8.79, 21.914], [7.794, 4.887, 20.015], [5.786, 6.436, 19.631], [5.932, 6.068, 21.715], [5.933, 3.538, 21.905], [7.681, 3.219, 23.724], [4.093, 2.213, 19.723], [9.432, 8.793, 21.908], [7.745, 8.966, 18.392], [7.682, 4.657, 22.195], [11.185, 6.024, 23.666], [11.18, 0.775, 23.678], [7.747, 10.194, 20.077], [2.432, 8.788, 21.91], [11.079, 4.874, 19.97], [4.166, 4.952, 20.042], [2.432, 7.316, 23.298], [4.175, 10.199, 20.046], [4.213, 3.675, 18.236], [9.434, 3.543, 21.912], [3.989, 7.436, 19.428], [9.441, 7.679, 18.146], [9.478, 5.004, 17.907], [9.563, 4.952, 15.848], [5.94, 0.817, 21.717], [9.433, 6.07, 21.712], [4.18, 8.464, 23.728], [0.761, 10.139, 20.095], [1.798, 7.262, 17.629], [10.682, 6.547, 15.476], [7.654, 3.622, 18.413], [2.433, 2.069, 23.303], [9.408, 6.28, 19.603], [5.932, 7.317, 23.301], [2.416, 4.725, 18.193], [7.674, 2.201, 19.891], [11.185, 4.655, 22.195], [4.183, 6.022, 23.67], [2.437, 6.065, 21.712], [11.181, 8.465, 23.725], [4.182, 9.902, 22.2], [11.086, 8.836, 18.507], [7.682, 6.025, 23.669], [7.683, 8.466, 23.727], [9.434, 0.823, 21.717], [2.486, 0.962, 19.606], [2.434, 3.536, 21.908], [7.565, 7.427, 19.782], [4.184, 3.216, 23.725], [4.184, 4.654, 22.195], [9.432, 7.32, 23.297], [5.934, 2.071, 23.299], [4.185, 0.774, 23.67], [9.437, 1.105, 19.619], [2.429, 0.816, 21.72], [9.362, 2.505, 18.066], [5.399, 6.019, 14.06], [7.683, 9.908, 22.202], [0.715, 3.548, 18.247], [0.785, 2.146, 19.717], [9.145, 3.614, 14.379], [9.433, 2.07, 23.304], [5.964, 2.533, 18.092], [2.456, 2.168, 17.698], [7.687, 0.776, 23.677], [11.115, 3.748, 16.144], [5.942, 7.624, 17.705], [2.355, 6.195, 19.56], [7.479, 4.479, 16.18], [9.554, 10.195, 18.219], [5.845, 5.948, 16.264], [4.818, 0.774, 13.408], [7.035, 3.11, 14.529], [0.788, 9.024, 12.267], [4.424, 4.3, 16.249], [2.374, 9.998, 18.037], [6.274, 9.509, 14.516], [0.624, 2.745, 14.15], [3.481, 4.69, 14.431], [2.319, 0.653, 16.2], [5.918, 5.037, 18.232], [4.341, 9.072, 18.107], [10.766, 9.494, 14.14], [7.497, 7.121, 14.871], [2.882, 6.499, 15.281], [3.229, 8.533, 11.382], [1.406, 8.81, 15.693], [7.011, 9.966, 12.442]]}, "run_times": ["melt and quench of 2 cells with the learned potential PET-MAD, 64 runs (164 atoms): 2,206 to 5,253 s each on 4 vCPUs (AMD EPYC, Intel Xeon).", "r²SCAN relaxation, 128 runs (164 atoms): 121 to 874 s each on 16 vCPUs (AMD EPYC, Intel Xeon).", "HSE06 single point, 4 runs (164 atoms): 380 to 559 s each on 16 vCPUs (AMD EPYC)."]}